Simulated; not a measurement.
{"formula": "SbO(AsO4)", "space_group": "P2_12_12_1", "property": "point defect", "of": {"defect": "Si on Sb's site"}, "method": {"name": "r²SCAN supercell at one k-point, searched from several starting structures in PBEsol, relaxed in VASP, given its energies by single points in our DFT code, corrected for its size, and set against HSE06's band edges", "program": "VASP 6.6.1 for the supercells' structures, with our DFT code for their energies, our DFT code for the band edges and the permittivity, and pydefect 0.10.1 for the correction", "known_error": "Twenty-four acceptors' levels were 0.26 eV from measured ones on average, and mostly too deep; formation energies were 0.5 eV off for Schottky and Frenkel pairs, nearly all in halides, and a like calculation of neutral oxygen vacancies was 0.8 eV off. All those tests but the oxygen vacancies' had VASP's energies for the supercells, and not our DFT code's. The cells weren't relaxed again in our DFT code, which would usually change the energies only slightly. A capture's relaxation and emission peak are more sensitive to that."}, "notes": ["Charges from +1 to −1 were calculated, in a supercell of 56 atoms whose images lie 9.8 Å apart. There, at one mean-value k-point, away from Γ, VASP relaxed ten defect structures with PBEsol, and then, with r²SCAN, the best at each charge that the defect held. A relaxation stops, often at its first step in the second functional, once it is predicted to gain under 4 meV more in the first or 8 meV in the second, and that gain is counted. One that runs out of steps may have up to 50 meV left. The size correction (after Kumagai and Oba) uses a static permittivity of 6.5 to 8.4 by axis.", "O₂ is taken as no richer than at 1000 K and 1 bar, and all else is at 0 K.", "The remaining notes are on the crystal's structure and ground state.", "The gap in r²SCAN is typically 20 to 30% too narrow, by our tests."], "caution": "The crystal's structure or ground state is in some doubt; see the notes after the results.", "structure": {"cell": {"a": 4.923, "b": 8.789, "c": 9.215}, "sites": [["Sb", "4a", 0.1171, 0.152, 0.3972], ["As", "4a", 0.1069, 0.5291, 0.7879], ["O", "4a", 0.0503, 0.5011, 0.9675], ["O", "4a", 0.0797, 0.8243, 0.0283], ["O", "4a", 0.1778, 0.6123, 0.2454], ["O", "4a", 0.1869, 0.0201, 0.8061], ["O", "4a", 0.2226, 0.706, 0.7494]], "relaxed_in": "r²SCAN", "starting_structure": "a calculated one from the Materials Project"}, "values": {"host_band_gap_eV": 3.97, "stable_charges": [1, 0, -1], "transition_levels": [{"charges": "+1/0", "above_valence_band_eV": 1.02, "below_conduction_band_eV": 2.95}, {"charges": "0/-1", "above_valence_band_eV": 1.8, "below_conduction_band_eV": 2.17}], "formation_energy_with_fermi_level_at_valence_band_top_eV": {"+1": 1.58, "0": 2.6, "-1": 4.39}, "formation_energy_with_fermi_level_in_mid_gap_eV": 2.41, "growth_for_these_energies": {"favours_the_defect": "most", "chemical_potentials_from_elements_at_0_K_eV": {"Si": -6.86, "Sb": -2.71}, "in_equilibrium_with": ["O₂ gas at 1000 K and 1 bar", "solid AsO₂ from the Materials Project", "solid SiO₂ from the Materials Project"]}, "unpaired_electrons": {"+1": 0, "0": 1, "-1": 0}, "capture_of_a_carrier": {"charge_before": 0, "captures": "electron", "zero_phonon_line_eV": 2.17, "relaxation_energy_eV": 1.21, "mean_phonon_energy_meV": 70, "huang_rhys_factor": 17.3, "classical_barrier_to_nonradiative_capture_eV": 0.19, "emission_peak_if_radiative_eV": 0.96, "emission_width_at_300_K_eV": 0.73}}, "ground_state": {"method": "r²SCAN", "program": "our DFT code", "energy_above_hull_meV_per_atom": 0, "magnetic_order": "none"}, "notes_on_the_results": {"notes": ["Aligned by the mean electrostatic potential, HSE06's valence-band top lies 0.89 eV below r²SCAN's, and its conduction-band bottom 0.34 eV above r²SCAN's, whose gap is 2.74 eV with the supercell's settings. These values leave out spin–orbit coupling, which hardly changes the ground state's gap. Unless it is said below, a deep level stays put while those edges move, so its depth changes by that edge's shift.", "The formation energies and levels are from single points in our DFT code with r²SCAN, at the same k-point, on the structures that VASP relaxed: the perfect cell's and the defect's at charges of +1, 0 and −1. The elements' energies are our DFT code's too, as the chemical potentials are. The structures, the spins, the orbitals that decide which states count and the relaxation that follows a capture are VASP's. So are r²SCAN's own gap and band edges above, and the energy by which the perfect crystal traps a carrier, which therefore compares only roughly with the energies here.", "At a charge of −1, it has 6 O at 1.73 to 1.85 Å, where Sb had 6 O at 1.92 to 2.01 Å. At a charge of 0, with one unpaired electron and 83% of the atoms' spin on two O, it has 6 O at 1.75 to 1.82 Å, where Sb had 6 O at 1.92 to 2.01 Å. At a charge of +1, it has 6 O at 1.69 to 1.85 Å, where Sb had 6 O at 1.92 to 2.01 Å, and one O atom has moved 1.0 Å off its site, and two O have formed a bond of 1.54 Å.", "At a charge of 0 the defect can capture an electron from the conduction-band bottom, which frees 2.17 eV. The atoms then move, by 2.3 amu^½ Å in mass-weighted distance, and give 1.21 eV to phonons, so the emission peaks at 0.96 eV. Of that relaxation, 0.44 eV is the correction for the cell's size, mostly for the ions' polarisation beyond it. The motion and its forces are only those within the cell. By the forces that set off that motion, the phonons' mean energy is 70 meV, and so the Huang–Rhys factor is 17. That makes the band 0.69 eV wide at half its height in the cold, and 0.73 eV at 300 K. The two states' parabolas cross 0.19 eV up, which is the classical barrier to capture without light. Any error in HSE06's gap passes into these energies. Stiff modes rule the phonons' mean energy, so the Huang–Rhys factor is a lower bound. In our tests in GaN, this method's emission peaks were 0.15 to 0.9 eV too low.", "By this method, the last hole at a charge of +1 is bound hardly more deeply, if at all, than one that traps itself in the perfect crystal, which gains 0.86 eV with its self-interaction avoided. So it may belong or pass to the host, and that charge may not be stable. This Si has no valence electron left to give once the defect's charge is −1, so at +1 the further holes are on the host's atoms. Only the nearest neighbours are listed, so longer bonds may be left out. HSE06 often makes so wide a gap too narrow, by a few tenths of an eV or, in the widest, by over 2 eV, so levels may lie further from one edge or both than is given, and one just inside the true gap may be missed. The edges' error also passes into the formation energies of charged states, and of those with a shallow or localised carrier.", "The remaining notes are on the crystal's structure and ground state.", "Only estimates put some other structures of this formula higher, so one may still be lower. They rest partly on a stored DFT result in our DFT code's r²SCAN+rVV10, shifted by a fit to the scale of our DFT code's r²SCAN, and partly on a structure that a learned potential relaxed, and DFT didn't."]}, "run_times": {"this_property": ["Our DFT code, r²SCAN single point, 5 runs: from 14 s (56 atoms, 1 k-point) to 26 s (56 atoms, 1 k-point, spin-polarised) on 4 vCPUs, summing to 94 s.", "Our DFT code, HSE06 single point with band energies (28 atoms, 45 k-points, bands at 1 k-point): 3.5 min on 16 vCPUs (AMD EPYC).", "Our DFT code, r²SCAN single point with band energies (28 atoms, 54 k-points, bands at 4 k-points): 37 s on 4 vCPUs (AMD EPYC).", "Our DFT code, r²SCAN DFPT Γ-point phonons, permittivity and Born charges with their ground state (28 atoms, 54 k-points, further k-points of its own for the field's response): 2.5 min on 16 vCPUs (AMD EPYC).", "pydefect, finite-size charge corrections, 11 runs: 3 s each on 4 vCPUs (AMD EPYC), summing to 33 s.", "Its runs, timed or not, include those on the perfect crystal, and any on an element, but not those behind its hull of competing phases."]}}